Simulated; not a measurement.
{"formula": "Mg2PdGa6", "space_group": "C2/m", "property": "Bader charges", "method": {"name": "r²SCAN, with Bader's analysis of the density", "program": "our DFT code", "known_error": "In our tests on over 100 crystals, our DFT code's and VASP's mean charges of an element differed by 0.01 e in the median, and by about 0.3 e at most, in perchlorates, where our DFT code's match a calculation with all the electrons."}, "notes": ["A Bader charge is not an oxidation state: in a salt it's usually smaller, and in an alloy it also counts how the atoms share the space.", "Our own script averages the atoms' charges, and gives any maximum of the density on a bond between two like atoms of a non-metal or metalloid to those atoms.", "Electrons between the atoms, as in an electride, count as an atom's unless the density has a maximum there."], "structure": {"cell": {"a": 9.413, "b": 5.367, "c": 6.252, "beta": 90.08}, "sites": [["Mg", "4i", 0.3348, 0, 0.0892], ["Pd", "2a", 0, 0, 0], ["Ga", "4i", 0.1704, 0, 0.6731], ["Ga", "8j", 0.0863, 0.2561, 0.3289]], "relaxed_in": "r²SCAN", "starting_structure": "a calculated one from the Alexandria database"}, "values": {"mean_charges_e": {"Mg": 1.58, "Pd": -1.32, "Ga": -0.3}, "mean_basin_volumes_Å3": {"Mg": 7.1, "Pd": 24.7, "Ga": 19.8}}, "ground_state": {"method": "r²SCAN", "program": "our DFT code", "energy_above_hull_meV_per_atom": 57, "magnetic_order": "none"}, "notes_on_the_results": {"notes": ["The remaining notes are on the crystal's structure and ground state.", "The crystal's structure is within 0.1 Å of space group P-3m1."]}, "run_times": {"this_property": ["Our DFT code, r²SCAN single point with Bader charges (9 atoms, 576 k-points): 28 s on 16 vCPUs (AMD EPYC)."]}}